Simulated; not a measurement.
{"formula": "LaPt2", "space_group": "Fd-3m", "property": "relaxed structure and ground state", "method": {"name": "HSEsol", "program": "dft", "in_general": "The crystal is relaxed with density functional theory in a plane-wave PAW code, using HSEsol, a hybrid of PBEsol with a quarter of exact exchange at short range, with spin. DFT starts from a learned potential's guess (PET-MAD or PET-OMat) where that lies near the starting structure, and from the starting structure too where the guess goes far. A few collinear magnetic orders are tried wherever a moment survives, and the relaxation keeps the starting symmetry unless such an order lowers it. All this is at 0 K, for perfectly ordered crystals, without zero-point energy, spin–orbit coupling, a Hubbard U or long-range dispersion forces. Here r²SCAN relaxes each crystal first and searches its magnetic orders. HSEsol then relaxes it again on a coarser k-mesh, and its energy is corrected to the usual mesh by the change that r²SCAN shows between the two. In HSE06, where we tested it, that leaves an error of about 2 meV per atom in an insulator, and up to 20 in a metal. Where both functionals give a crystal no moments and a gap of over 0.15 eV, and r²SCAN shows that the coarser mesh displaces its structure, that is corrected in the same way.", "caveats": ["HSEsol keeps HSE06's screening length, which HSE06's authors chose partly by its agreement with 13 solids' measured band gaps."]}, "notes": ["HSEsol began from r²SCAN's result, and ran on a coarser k-mesh. Its energy is corrected to the usual mesh by the change that r²SCAN shows between the two, which in a metal leaves it uncertain by 5 to 20 meV per atom."], "structure": {"origin_choice": 2, "cell": {"a": 7.735}, "sites": [["La", "8a", 0.125, 0.125, 0.125], ["Pt", "16d", 0.5, 0.5, 0.5]], "relaxed_in": "HSEsol", "starting_structure": "a measured one from the Crystallography Open Database", "before_relaxation": {"space_group": "Fd-3m", "origin_choice": 2, "cell": {"a": 7.781}, "sites": [["La", "8a", 0.125, 0.125, 0.125], ["Pt", "16d", 0.5, 0.5, 0.5]]}}, "values": {"volume_Å3_per_atom": 19.28, "density_g_per_cm3": 15.19, "formation_energy_eV_per_atom": -1.2, "band_gap_eV": 0.0, "magnetic_order": "none"}, "measured": ["Measured at an unlisted temperature: a = 7.781 Å (Erdmann and Keller, Journal of Solid State Chemistry 7, 40, 1973; COD 1523578). The relaxed volume is 1.8% smaller."], "notes_on_the_results": {"notes": ["Relaxed LaPt₂: space group Fd-3m, 6 atoms in the primitive cell, 19.28 Å³ per atom, 15.19 g/cm³", "Neighbours: La has 12 Pt at 3.21 Å and 4 La at 3.35 Å. Pt has 6 Pt at 2.73 Å and 6 La at 3.21 Å [icosahedron].", "Formation energy: −1.200 eV per atom, from double hcp La (space group P6_3/mmc) and fcc Pt (space group Fm-3m, ferromagnetic in the lowest state that our search found in HSEsol, unlike the real metal).", "Magnetism: no moments. No lower state with moments came from a search in r²SCAN, or from a start with high spins in HSEsol.", "r²SCAN had relaxed the crystal to 19.95 Å³ per atom.", "Band gap (HSEsol): none, so it is a metal."]}, "run_times": {"this_calculation": ["r²SCAN single point, 7 runs (6 atoms): from 3 s (7×7×7 k-mesh, light settings) to 5 s (9×9×9 k-mesh) on 4 vCPUs (AMD EPYC), summing to 30 s.", "r²SCAN relaxation (6 atoms, 7×7×7 k-mesh, 4 steps): 9 s on 4 vCPUs (AMD EPYC).", "HSEsol single point, 3 runs (6 atoms, 5×5×5 k-mesh): from 17 s to 50 s (spin-polarised) on 16 vCPUs (AMD EPYC), summing to 1.8 min.", "HSEsol relaxation (6 atoms, 5×5×5 k-mesh, 5 steps): 78 s on 16 vCPUs (Intel Xeon).", "Together these used 53 vCPU-minutes."]}}